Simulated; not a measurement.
{"formula": "ZrAg", "space_group": "P4/nmm", "property": "relaxed structure and ground state", "method": {"name": "rVV10", "program": "VASP 6.6.1", "in_general": "The crystal is relaxed with density functional theory in VASP, a plane-wave PAW code, using rVV10, a nonlocal van der Waals functional, with spin. DFT starts from a learned potential's guess (PET-MAD or PET-OMat) where that lies near the starting structure, and from the starting structure too where the guess goes far. A few collinear magnetic orders are tried wherever a moment survives, and the relaxation keeps the starting symmetry unless such an order lowers it. All this is at 0 K, for perfectly ordered crystals, without zero-point energy, spin–orbit coupling or a Hubbard U. VASP gives the energies, forces and stresses, and our own optimiser moves the atoms and the cell, with the stress corrected for the finite cutoff."}, "structure": {"origin_choice": 2, "cell": {"a": 3.514, "c": 6.679}, "sites": [["Zr", "2c", 0.25, 0.25, 0.1428], ["Ag", "2c", 0.25, 0.25, 0.615]], "relaxed_in": "rVV10", "starting_structure": "a measured one from the Crystallography Open Database", "before_relaxation": {"space_group": "P4/nmm", "origin_choice": 2, "cell": {"a": 3.468, "c": 6.603}, "sites": [["Zr", "2c", 0.25, 0.25, 0.145], ["Ag", "2c", 0.25, 0.25, 0.605]]}}, "values": {"volume_Å3_per_atom": 20.62, "density_g_per_cm3": 8.02, "formation_energy_eV_per_atom": -0.131, "band_gap_eV": 0.0, "magnetic_order": "none"}, "measured": ["Measured at an unlisted temperature: a = 3.468 Å and c = 6.603 Å (Acta Chemica Scandinavica, 1952; COD 1509569). The relaxed volume is 3.9% larger. In the measured cell, the relaxed fractional coordinates put every atom within 0.07 Å of its measured place."], "notes_on_the_results": {"notes": ["Relaxed ZrAg: space group P4/nmm, 4 atoms in the primitive cell, 20.62 Å³ per atom, 8.02 g/cm³", "Neighbours: Zr has 6 Ag (4 at 2.96, 1 at 3.15 and 1 at 3.53 Å) and 8 Zr (4 at 3.13 and 4 at 3.51 Å). Ag has 4 Ag at 2.92 Å and 6 Zr (4 at 2.96, 1 at 3.15 and 1 at 3.53 Å) [4 more Ag at 3.51 Å].", "Formation energy: −0.131 eV per atom, from hcp Zr (space group P6_3/mmc) and fcc Ag (space group Fm-3m).", "Magnetism: no moments. No lower state came from starting with parallel spins.", "Band gap (rVV10): none, so it is a metal. The density of states at the Fermi level, averaged over about 0.1 eV, is 0.58 per eV per atom."]}, "run_times": {"this_calculation": ["VASP, rVV10 single point, 3 runs (4 atoms, light settings): from 25 s (75 k-points, spin-polarised) to 37 s (294 k-points, spin-polarised) on 16 vCPUs, summing to 87 s.", "The learned potential PET-OMat, finite-difference Hessian to precondition DFT's relaxation, 2 runs (4 atoms): 8 to 10 s each on 4 vCPUs (Intel Xeon).", "VASP, rVV10 relaxation, 2 runs (4 atoms): 2.9 min (216 k-points, 4 steps) and 3.4 min (1,280 k-points, 3 steps) on 16 vCPUs (AMD EPYC).", "VASP, rVV10 single point with band energies (4 atoms, 512 k-points, bands at 148 k-points): 54 s on 16 vCPUs (Intel Xeon).", "Together these used 2.3 vCPU-hours."]}}